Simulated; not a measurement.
{"formula": "Y2Ge2O7", "space_group": "C2/m", "property": "electric field gradients and quadrupole couplings", "method": {"name": "r²SCAN", "program": "dft", "known_error": "In our tests on 74 crystals, 83 quadrupole couplings of various elements lay typically 10% from the measured ones, and within 25% four times in five, though small ones can be far off."}, "notes": ["The gradients are for atoms at rest. Vzz is the tensor's principal value of largest size. A coupling is the size of eQVzz/h, for the isotope's tabulated quadrupole moment Q (Stone, IAEA, INDC(NDS)-0833, 2021). A site's number counts its element's sites in the structure's order.", "The remaining notes are on the crystal's structure and ground state.", "The gap in r²SCAN is typically 20 to 30% too narrow, by our tests."], "caution": "Some of these results are doubtful; see the notes after them.", "values": {"sites": {"Y": {"Vzz_1e21_V_per_m2": 8.17, "asymmetry": 0.82}, "Ge": {"Vzz_1e21_V_per_m2": 6.17, "asymmetry": 0.23, "isotope": "73Ge", "quadrupole_coupling_size_MHz": 29.2, "highest_NQR_line_MHz": 4.85}, "O1": {"Vzz_1e21_V_per_m2": 13.9, "asymmetry": 0.05, "Vzz_axis": "towards a neighbouring Ge", "isotope": "17O", "quadrupole_coupling_size_MHz": 8.57, "highest_NQR_line_MHz": 2.57}, "O2": {"Vzz_1e21_V_per_m2": 9.25, "asymmetry": 0.34, "Vzz_axis": "towards a neighbouring Ge", "isotope": "17O", "quadrupole_coupling_size_MHz": 5.73, "highest_NQR_line_MHz": 1.68}, "O3": {"Vzz_1e21_V_per_m2": 8.69, "asymmetry": 0.08, "Vzz_axis": "towards a neighbouring Ge", "isotope": "17O", "quadrupole_coupling_size_MHz": 5.38, "highest_NQR_line_MHz": 1.61}}}, "structure": {"cell": {"a": 7.004, "b": 9.136, "c": 4.956, "beta": 102.1}, "sites": [["Y", "4g", 0, 0.3058, 0], ["Ge", "4i", 0.2286, 0, 0.4104], ["O", "2c", 0, 0, 0.5], ["O", "4i", 0.3972, 0, 0.7241], ["O", "8j", 0.2399, 0.1578, 0.2139]], "relaxed_in": "r²SCAN", "starting_structure": "a calculated one from the Alexandria database"}, "ground_state": {"method": "r²SCAN", "program": "dft", "energy_above_hull_meV_per_atom": 23, "magnetic_order": "none"}, "notes_on_the_results": {"notes": ["By Löwdin's projections, O1's p orbital along the axis of Vzz holds 1.49 electrons, and the two across it 1.84 each on average; O2's p orbital along the axis of Vzz holds 1.54 electrons, and the two across it 1.77 each on average; O3's p orbital along the axis of Vzz holds 1.55 electrons, and the two across it 1.76 each on average. These counts move charge from anions to cations, so they compare only between sites with like neighbours, and to about 0.03 electron. In our tests such counts followed large changes of a gradient, but not always those of about 10%.", "Where the asymmetry is near 1, Vzz's sign and axis say little.", "The remaining notes are on the crystal's structure and ground state.", "The crystal lies 23 meV per atom above another structure of this formula, one from the Materials Project in space group Fd-3m.", "Another structure of this formula, a measured one (COD 2016209) in space group P4_32_12, lies 14 meV per atom below the crystal."]}, "run_times": {"this_property": ["r²SCAN single point with electric field gradients (11 atoms, 288 k-points): 13 s on 4 vCPUs (AMD EPYC).", "r²SCAN single point (11 atoms, 288 k-points): 17 s on 4 vCPUs (AMD EPYC).", "Together these used 2.0 vCPU-minutes."]}}